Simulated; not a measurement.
{"formula": "Pd2Zn", "space_group": "Pnma", "property": "vacancy", "of": {"defect": "Pd vacancy", "site": ["Pd", "4c", 0.0403, 0.25, 0.2233], "charge": 0}, "method": {"name": "r²SCAN supercell, relaxed in a fixed cell", "program": "dft", "known_error": "In 25 pure metals the vacancy's energy was 0.3 eV from the measured one on average and up to 1.1 eV off; no alloy or metallic compound was checked, and of magnetic compounds only two oxides, whose O vacancies were 0.3 and 0.9 eV too high."}, "notes": ["It is in a supercell of 48 atoms that repeats every 9.4 Å.", "In the compound the chemical potential of Pd is at most its element's, and wherever it is lower, the vacancy costs less by as much.", "An element's sites are numbered in the order in which the structure lists them."], "caution": "The crystal's structure or ground state is in some doubt; see the notes after the results.", "values": {"formation_energy_with_its_atom_put_in_its_element_eV": 1.28, "the_same_with_no_atom_moved_eV": 1.4, "element_as": "fcc Pd (space group Fm-3m, ferromagnetic in r²SCAN, unlike the real metal; the moments lower that metal by about 10 meV per Pd atom)", "change_of_net_moment_muB": 0.0}, "structure": {"cell": {"a": 5.349, "b": 4.151, "c": 7.742}, "sites": [["Pd", "4c", 0.0403, 0.25, 0.2233], ["Pd", "4c", 0.1717, 0.25, 0.5692], ["Zn", "4c", 0.1849, 0.25, 0.9006]], "relaxed_in": "r²SCAN", "starting_structure": "a calculated one from the Materials Project"}, "ground_state": {"method": "r²SCAN", "program": "dft", "energy_above_hull_meV_per_atom": 0, "magnetic_order": "none"}, "notes_on_the_results": {"notes": ["Of the sites that DFT relaxed, the cheapest is Pd1.", "Relaxing moves the nearest atoms: 5 Zn by between 0.10 Å inwards and 0.02 Å outwards; 8 Pd by between 0.11 Å inwards and 0.03 Å outwards.", "A learned potential (PET-OMat) gave DFT its first guesses, and found no other low minimum by pushing the atoms around this vacancy. Also relaxed: Pd2, 0.09 eV higher (its largest move is Zn's 0.17 Å).", "The remaining notes are on the crystal's structure and ground state.", "Learned potentials relaxed some other structures of this formula and put them higher, and DFT didn't calculate them, so one may still be lower."]}, "run_times": {"this_property": ["The learned potential PET-OMat, relaxations of a supercell with a vacancy (47 atoms, 2 defect positions): 16 s on 16 vCPUs (AMD EPYC).", "r²SCAN relaxation in a fixed cell, 3 runs (3×3×3 k-mesh, 4 steps): from 35 s (48 atoms) to 54 s (47 atoms) on 16 vCPUs (Intel Xeon), summing to 2.2 min.", "r²SCAN single point, 9 runs: from 15 s (12 atoms, 864 k-points) to 4.5 min (47 atoms, 6×6×6 k-mesh) on 16 vCPUs (Intel Xeon), summing to 14 min.", "r²SCAN single point (12 atoms, 108 k-points): 19 s on 4 vCPUs (Intel Xeon).", "Together these used 4.4 vCPU-hours.", "Its runs, timed or not, include those on the perfect crystal, but not any shared ones behind its element's energy."]}}